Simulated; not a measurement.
{"formula": "NbMnCoPt", "space_group": "Pmmm", "property": "relaxed structure and formation energy", "method": {"name": "r²SCAN", "program": "dft", "known_error": "On magnetic metals in our tests, it missed measured formation enthalpies by 0.08 eV per atom and volumes by 2% on average. Its competing phases and elements may have used any of our builds. Put on one zero, their energies agreed within 0.13 meV per atom in nine of ten, but about one magnetic run in fifty ended in another state."}, "notes": ["A learned potential took the relaxation's first steps, and DFT finished it. No distortion of lower symmetry was looked for, except any that an order of spins or orbitals brings, so the crystal may be unstable against one.", "The values with spin–orbit coupling rest on a further run, with no atom moved and the spins started along c. All the others leave it out.", "The hull is built from a list of measured and predicted phases of these elements, in the same method. Most of those were relaxed by a learned potential and then loosely by DFT, which in a few left the potential's cell as it was.", "In our tests the cohesive energies of 22 transition metals missed by 0.4 eV per atom on average, and a compound carries its elements' errors in proportion.", "The states at the Fermi level are averaged over about 0.1 eV.", "Our list of phases has no other structure of this formula, so none was compared.", "r²SCAN puts the magnetic metals Cr, Fe and Co too low in energy beside many of their compounds, so one that has been made can seem unstable, most of all where that element is among its competing phases. In our tests, the formation energies of CoSb, Co₂P, Zr₂Co, HfCo₂, FeGe, FeSi and Cr₃Si lay about 0.1 to 0.2 eV per atom above measured ones, but those of Pt's alloys with Cr or Fe (CrPt₃, FePt, FePt₃ and Fe₃Pt) lay about as far below.", "r²SCAN can give a metal moments that are too large, or that the real one lacks, and can choose the wrong order."], "values": {"formation_energy_eV_per_atom": -0.327, "energy_above_hull_meV_per_atom": 155, "cohesive_energy_eV_per_atom": 5.34, "band_gap_eV": 0.0, "states_at_fermi_level_per_eV_per_atom": 0.6, "unenhanced_sommerfeld_coefficient_mJ_per_K2_per_mol_of_atoms": 1.41, "density_g_per_cm3": 11.91, "volume_Å3_per_atom": 14.01, "magnetic_order": "ferrimagnetic", "kind_of_order_is_decided_in_this_method": true, "net_moment_μB_per_formula_unit": 2.88, "formation_energy_with_spin_orbit_eV_per_atom": -0.327, "band_gap_with_spin_orbit_eV": 0.0, "states_at_fermi_level_with_spin_orbit_per_eV_per_atom": 0.59, "dimensions_of_bonding": 3, "is_polar": false, "nearest_neighbours_Å": {"Mn–Pt": 2.66, "Nb–Co": 2.66}, "neighbours": {"Nb": "4 Co at 2.66 Å, 4 Mn at 2.72 Å and 4 Pt at 2.74 Å [cuboctahedron]", "Mn": "4 Pt at 2.66 Å, 4 Nb at 2.72 Å and 4 Co at 2.74 Å [cuboctahedron]", "Co": "4 Nb at 2.66 Å, 4 Pt at 2.72 Å and 4 Mn at 2.74 Å [cuboctahedron]", "Pt": "4 Mn at 2.66 Å, 4 Co at 2.72 Å and 4 Nb at 2.74 Å [cuboctahedron]"}, "shortest_distances_of_other_pairs_Å": {"Nb–Nb": 3.73, "Mn–Mn": 3.73, "Co–Co": 3.73, "Pt–Pt": 3.73}, "lowest_mixture_of_other_formulas": [{"formula": "NbMnCo2", "space_group": "Fm-3m", "share_of_atoms": 0.5, "formation_energy_eV_per_atom": -0.229, "structure_is_from": "our own calculations"}, {"formula": "MnPt", "space_group": "P4/mmm", "share_of_atoms": 0.25, "formation_energy_eV_per_atom": -0.76, "structure_is_from": "the Materials Project"}, {"formula": "NbPt", "space_group": "P4/mmm", "share_of_atoms": 0.25, "formation_energy_eV_per_atom": -0.71, "structure_is_by_analogy": true}], "energy_above_that_mixture_meV_per_atom": 155}, "structure": {"cell": {"a": 3.73, "b": 3.791, "c": 3.963}, "sites": [["Nb", "1a", 0, 0, 0], ["Mn", "1d", 0.5, 0, 0.5], ["Co", "1f", 0.5, 0.5, 0], ["Pt", "1g", 0, 0.5, 0.5]], "relaxed_in": "r²SCAN", "before_relaxation": {"source": "a calculated one from the Alexandria database", "space_group": "Pmmm", "cell": {"a": 3.696, "b": 3.839, "c": 3.946}, "sites": [["Nb", "1a", 0, 0, 0], ["Mn", "1d", 0.5, 0, 0.5], ["Co", "1f", 0.5, 0.5, 0], ["Pt", "1g", 0, 0.5, 0.5]]}}, "notes_on_the_results": {"notes": ["The formation energy is relative to bcc Nb, antiferromagnetic δ-Mn (lower in r²SCAN than its usual form), ferromagnetic fcc Co (lower in r²SCAN than its usual form) and fcc Pt."]}, "run_times": {"relaxation_and_ground_state": ["The learned potential PET-OMat, first guess at the structure, which DFT may not use (4 atoms): 10 s on 4 vCPUs (AMD EPYC).", "r²SCAN single point, 2 runs (4 atoms, spin-polarised): 12 s (150 k-points) and 36 s (784 k-points, light settings) on 4 vCPUs (AMD EPYC).", "r²SCAN relaxation, 4 runs (spin-polarised): from 11 s (4 atoms, 686 k-points, 5 steps) to 32 s (4 atoms, 3,718 k-points, 6 steps) on 16 vCPUs (AMD EPYC), summing to 85 s.", "r²SCAN single point, 11 runs (spin-polarised, light settings): from 10 s (4 atoms, 784 k-points) to 32 s (8 atoms, 384 k-points) on 4 vCPUs (AMD EPYC), summing to 4.0 min.", "r²SCAN single point, 3 runs (8 atoms, spin-polarised): from 10 s (384 k-points, light settings) to 22 s (800 k-points) on 16 vCPUs (AMD EPYC), summing to 42 s.", "r²SCAN single point with band energies (4 atoms, 3,718 k-points, bands at 618 k-points, spin-polarised): 21 s on 16 vCPUs (AMD EPYC).", "r²SCAN single point with density of states (4 atoms, 2,662 k-points, spin-polarised): 20 s on 16 vCPUs (AMD EPYC).", "r²SCAN+SOC single point with density of states (4 atoms, 2,662 k-points): 38 s on 16 vCPUs (AMD EPYC).", "Together these used 75 vCPU-minutes."]}}